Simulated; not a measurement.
{"formula": "Gd3NbO7", "space_group": "Cmcm", "property": "electric field gradients and quadrupole couplings", "method": {"name": "r²SCAN", "program": "dft", "known_error": "In our tests on 74 crystals, none a known magnet or with a U, 83 quadrupole couplings lay typically 10% from the measured ones, but small ones can be far off, and in four salts with nearly degenerate d orbitals Fe's Mössbauer splittings were mostly 1.6 to 3 times too large."}, "notes": ["The gradients are for atoms at rest. Vzz is the tensor's principal value of largest size. A coupling is the size of eQVzz/h, for the isotope's tabulated quadrupole moment Q (Stone, IAEA, INDC(NDS)-0833, 2021). A site's number counts its element's sites in the structure's order.", "Spin–orbit coupling is left out, which can move the gradients at and beside Gd. In our tests it moved some heavy elements' by next to nothing, and Bi's in Bi₂Se₃ by over half.", "The gradient at Gd1 and Gd2 is less sure than the known error says: in our tests on three metals, Gd's was 0.4 to 1.6 times the measured one.", "The gradients are those of the magnetic state, whose order, uneven filling of the orbitals or slight distortion can give a site a gradient or an asymmetry that the structure's symmetry forbids. Where it makes a site's atoms differ, the largest is given. An NQR line leaves out the hyperfine field of that order, which would split it.", "The remaining notes are on the crystal's structure and ground state.", "In a wide-gap oxide of Ti, V, Nb, Ta, Mo or W, the gap in r²SCAN is typically 0 to 15% below the measured edge of absorption, by our tests.", "r²SCAN can choose the wrong magnetic order, or give one to a crystal that really has none."], "caution": "Some of these results are doubtful; see the notes after them.", "structure": {"cell": {"a": 7.479, "b": 10.617, "c": 7.563}, "sites": [["Gd", "4a", 0, 0, 0], ["Gd", "8g", 0.2325, 0.2678, 0.25], ["Nb", "4b", 0, 0.5, 0], ["O", "4c", 0, 0.1365, 0.25], ["O", "4c", 0, 0.4361, 0.25], ["O", "4c", 0, 0.871, 0.25], ["O", "16h", 0.1952, 0.3765, 0.5315]], "relaxed_in": "r²SCAN", "starting_structure": "a calculated one from the Materials Project"}, "values": {"sites": {"Gd1": {"Vzz_1e21_V_per_m2": 23.5, "asymmetry": 0.99, "isotope": "155Gd", "quadrupole_coupling_size_MHz": 722, "highest_NQR_line_MHz": 416}, "Gd2": {"Vzz_1e21_V_per_m2": -18.2, "asymmetry": 0.84, "isotope": "155Gd", "quadrupole_coupling_size_MHz": 560, "highest_NQR_line_MHz": 311}, "Nb": {"Vzz_1e21_V_per_m2": 12.4, "asymmetry": 0.43, "Vzz_axis": "at 71° to its shortest bond (to O)", "isotope": "93Nb", "quadrupole_coupling_size_MHz": 96.3, "highest_NQR_line_MHz": 15.8}, "O1": {"Vzz_1e21_V_per_m2": -2.45, "asymmetry": 0.66, "isotope": "17O", "quadrupole_coupling_size_MHz": 1.52, "highest_NQR_line_MHz": 0.425}, "O2": {"Vzz_1e21_V_per_m2": -1.41, "asymmetry": 0.42, "isotope": "17O", "quadrupole_coupling_size_MHz": 0.874, "highest_NQR_line_MHz": 0.254}, "O3": {"Vzz_1e21_V_per_m2": 0.67, "asymmetry": 0.74, "isotope": "17O", "quadrupole_coupling_size_MHz": 0.413, "highest_NQR_line_MHz": 0.114}, "O4": {"Vzz_1e21_V_per_m2": 1.68, "asymmetry": 0.83, "isotope": "17O", "quadrupole_coupling_size_MHz": 1.04, "highest_NQR_line_MHz": 0.282}}}, "ground_state": {"method": "r²SCAN", "program": "dft", "energy_above_hull_meV_per_atom": 0, "magnetic_order": "antiferromagnetic", "kind_of_order_is_decided_in_this_method": false}, "notes_on_the_results": {"notes": ["By Löwdin's projections, Nb's d orbitals hold 3.02 electrons, and dxy + dx²−y² − (dxz + dyz)/2 − dz² is +0.08, with z along the axis of Vzz. These counts move charge from anions to cations, so they compare only between sites with like neighbours, and to about 0.03 electron. A positive imbalance makes Vzz more positive, but uneven p orbitals, which aren't counted, often outweigh it.", "Where the asymmetry is near 1, Vzz's sign and axis say little.", "The remaining notes are on the crystal's structure and ground state.", "The magnetic order is undecided, since the lowest states are too close to rank with confidence.", "The gap depends on the order: in r²SCAN and on the same k-points, another state, with a net moment of 7.0 μB per formula unit, has a gap that is 0.19 eV narrower."]}, "run_times": {"this_property": ["r²SCAN single point with electric field gradients (22 atoms, 128 k-points, spin-polarised): 83 s on 16 vCPUs (AMD EPYC).", "r²SCAN single point (22 atoms, 128 k-points, spin-polarised): 66 s on 16 vCPUs (AMD EPYC).", "Together these used 40 vCPU-minutes."]}}